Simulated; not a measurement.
{"formula": "Y3Pd7Si4", "space_group": "C2/m", "property": "optical response and colour of a metal", "method": {"name": "r²SCAN", "program": "dft", "known_error": "In our tests on 21 metals, its reflectance near 633 nm missed the measured one by 4 percentage points in the median, but by 19 to 28 in copper, TiN and AuAl₂, and in an earlier test by 38 in VN."}, "notes": ["The spectrum is that of independent particles, without local fields or spin–orbit coupling. The free electrons' damping isn't calculated, but taken as 0.1 eV. The transitions between bands are smeared by 0.1 eV, and their lifetimes, which would smooth peaks and dips, are left out.", "A reflectance is a flat surface's at normal incidence, and the colour is that of its mirror reflection in daylight. They and ε are means over polarisations. The film is free-standing and has that mean ε, and the sunlight is AM1.5G. The sphere is far smaller than the wavelength, and a value for a range is a mean over photon energy.", "The lowest plasmon is taken as the first energy at which ε₁ rises through zero with an ε₂ under 2, or under 5 if that zero is sharp. The strongest peak of energy loss can lie far higher. Over 8 eV ε₁ often grazes zero, so the plasmon can be many eV wide, and another zero could have counted. Its energy hasn't been tested against measurement."], "values": {"unscreened_plasma_energy_of_free_electrons_eV": 2.8, "least_unscreened_plasma_energy_over_polarisations_eV": 2.31, "polarisation_of_plasmon_and_onset": "in the direction in which the crystal conducts best", "lowest_plasmon_eV": 15.68, "interband_onset_eV": null, "reflectance_percent": {"450 nm": 48, "550 nm": 48, "633 nm": 51, "650 nm": 52}, "permittivity_at_633_nm": {"ε1": -0.71, "ε2": 16}, "interband_ε2": {"0.5 eV": 73, "0.75 eV": 59, "1 eV": 35, "1.25 eV": 24, "1.5 eV": 20, "2 eV": 16, "3 eV": 11, "5 eV": 6.6}, "plasmonic_quality_−ε1/ε2_at_633_nm": 0.04, "colour_CIELAB": {"L*": 75, "a*": 0, "b*": 1, "C*": 1}, "sunlight_absorbed_by_an_opaque_piece_percent": 44, "daylight_through_a_10_nm_film_percent": 28, "width_of_hyperbolic_range_eV": 0.0, "absorption_of_a_small_sphere_in_water_um2_per_um3": {"400 to 700 nm": 18, "700 to 1350 nm": 6.2}, "mean_interband_ε2_from_800_to_2500_nm": 40}, "structure": {"cell": {"a": 15.496, "b": 4.016, "c": 9.391, "beta": 125.39}, "sites": [["Y", "2a", 0, 0, 0], ["Y", "4i", 0.3253, 0, 0.3275], ["Pd", "2c", 0, 0, 0.5], ["Pd", "4i", 0.1702, 0, 0.4215], ["Pd", "4i", 0.3059, 0, 0.9639], ["Pd", "4i", 0.4918, 0, 0.7254], ["Si", "4i", 0.1098, 0, 0.8266], ["Si", "4i", 0.3343, 0, 0.7285]], "relaxed_in": "r²SCAN", "starting_structure": "a calculated one from the Alexandria database"}, "ground_state": {"method": "r²SCAN", "program": "dft", "energy_above_hull_meV_per_atom": 21, "magnetic_order": "none"}, "notes_on_the_results": {"notes": ["The free electrons' plasma energy is 2.80 eV (3.3 along b, 2.6 at 5° from a and 2.3 nearly perpendicular to the ab plane). The plasmon is given for light polarised in the direction in which the crystal conducts best. That polarisation's ε₁ first rises through zero at 1.49 eV, but with an ε₂ of 21 that is too damped to count as a plasmon. The lowest zero that is sharp, or has little loss, is the plasmon at 15.68 eV.", "For light polarised in the direction in which the crystal conducts best, the ε₂ of the transitions between bands is already over 1 at 0.3 eV, the lowest energy that is looked at, so no onset is given. A clear window, in which it stays under 1 just above the plasmon, is looked for only where the plasmon lies under 5 eV.", "At 633 nm, by axis, ε is −2.4 + 12i perpendicular to the ab plane, −0.32 + 21i along b and 0.60 + 16i along a. Depending on the polarisation, the reflectance runs from 50 to 54%, a contrast of 5 points by the unrounded values.", "The absorption of a small sphere of it in water has no strong, clear peak between 0.5 and 5 eV, but rises to 65 μm² per μm³ by 5 eV. The sphere's plasmon needs ε₁ near −3.5 and a small ε₂.", "From 1.49 eV to 5.38 eV, ε₁ is negative for one polarisation and positive for another, and that is the widest of several such stretches. But to count as hyperbolic it has to be larger in size than ε₂ in both, and no such range is 0.05 eV wide. Within that stretch it comes nearest at 2.60 eV, where ε is −3.3 + 13i along b and 3.2 + 13i at 12° from c."]}, "run_times": {"this_property": ["r²SCAN single point with independent-particle optics (14 atoms, 288 k-points, 210 bands, k·p interpolation between the k-points): 92 s on 16 vCPUs (AMD EPYC)."]}}